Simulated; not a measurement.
{"formula": "NbVAl2", "space_group": "P4/mmm", "property": "magnetic ground state among collinear orders", "method": {"name": "r²SCAN", "program": "dft", "known_error": "On metals of V to Ni other than oxides and halides in our tests, it told rightly whether a magnet has a net moment or is an antiferromagnet in 82 of 96, made strong magnets' net moments 14% too large on average, and gave moments to 13 of 22 that have no magnetic order. Its competing phases and elements may have used any of our builds. Put on one zero, their energies agreed within 0.13 meV per atom in nine of ten, but about one magnetic run in fifty ended in another state."}, "notes": ["The moments are spins alone, and a site's is that within a sphere whose radius is about 0.4 of its atom's shortest bond.", "Plain r²SCAN's moments in the antiferromagnetic metals that we tested were about right where the measured ones are large, but 1 to 2 μB too high where those are about 2 μB or less. Plain r²SCAN also gives moments, small or large, to many metals that have no magnetic order."], "caution": "Some of these results are doubtful; see the notes after them.", "structure": {"cell": {"a": 3.894, "c": 4.108}, "sites": [["Nb", "1a", 0, 0, 0], ["V", "1c", 0.5, 0.5, 0], ["Al", "2e", 0, 0.5, 0.5]], "relaxed_in": "r²SCAN", "starting_structure": "a calculated one from the Alexandria database"}, "values": {"magnetic_order": "antiferromagnetic", "kind_of_order_is_decided_in_this_method": true, "net_moment_μB_per_formula_unit": 0.0, "site_moments_μB": {"V": [1.21, -1.21]}, "list_of_orders": [{"order": "the ground state's order (spins opposed in all of the V–V pairs at 3.87 Å and none at 4.14 Å)", "energy_meV_per_magnetic_atom": -52}, {"order": "spins opposed in all of the V–V pairs at 3.87 Å and all at 4.14 Å (0.5 μB on V)", "energy_meV_per_magnetic_atom": -4.8}, {"order": "no moments", "energy_meV_per_magnetic_atom": -1.0}, {"order": "parallel spins (0.8 μB on V)", "energy_meV_per_magnetic_atom": 0}]}, "ground_state": {"method": "r²SCAN", "program": "dft", "energy_above_hull_meV_per_atom": 76}, "notes_on_the_results": {"notes": ["By their coarse meshes of k-points, the list's energies can be several meV off.", "Spins are opposed in all of the V–V pairs at 3.89 Å and in none at 4.11 Å. The spins form alternating (110) layers, 2.8 Å apart.", "This is the lowest state found from seven collinear starts. The list's distances and energies, per V, are from rougher runs with fewer k-points, on the structure relaxed from parallel spins. With the two compared states relaxed and with the full k-points, this state lies 62 meV per V below parallel spins. The list leaves out further states, from +0.6 up."]}}